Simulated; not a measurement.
{"formula": "AlPoBr", "space_group": "P2_1/c", "property": "lattice thermal conductivity", "of": {"temperature_K": 600}, "method": {"name": "the phonons' Boltzmann equation with three-phonon, four-phonon and isotope scattering, and wave-like tunnelling between branches, on forces from r²SCAN+rVV10", "program": "The DFT code, phono3py 4.13 and FourPhonon 1.3, with our own scripts for the force constants", "known_error": "In our test of r²SCAN+rVV10 near 300 K on 14 crystals of layers or chains, and none of molecules, it was typically a factor of 1.4 from the measured value, and mostly too high."}, "notes": ["The crystal is taken as perfectly ordered, and any mixing of its elements on one kind of site, as in a solid solution, would usually lower the conductivity, and greatly if their masses differ widely.", "The conductivity is a mean over directions, for the perfect lattice as it is at 0 K, whether or not that survives to this temperature.", "The force constants were fitted to the forces in 118 randomly displaced supercells, with Born charges found by perturbation theory with r²SCAN.", "The strongest bonds set the cubic forces' share, which says little of a loosely held atom.", "The carriers' medians are weighted by the heat that each mode carries, and that of the free path needn't be the product of the other two. These medians follow whichever modes still carry the heat, so more scattering can raise them.", "Branches are counted from the lowest at each wavevector.", "The phonons' mesh has 729 wavevectors, and a listed mode's share of the heat is that of all its equivalent wavevectors together. The modes nearest Γ also stand for the longer waves that the mesh misses, so their shares, and those of the lowest frequencies, depend on the mesh. The four-phonon rates are sampled at random, so the lifetime and share of a mode that is scattered mostly that way can be far off.", "Tunnelling between branches is in the conductivity, and is left out of the shares of the heat and of the medians.", "Po is taken as one isotope, and the defects that radioactive decay leaves in a real crystal, which lower its conductivity, are left out.", "Wavevectors q are in the reciprocal axes of the conventional cell.", "The vibrations are calculated without spin–orbit coupling, which can shift them with such heavy atoms.", "The remaining notes are on the crystal's structure and ground state.", "Rough estimates, from structures that learned potentials relaxed, put some other structures of this formula higher, and DFT didn't calculate them.", "Nearly all the compounds of Po from which the hull is built are copies of like elements' compounds, so a missing competing phase is likelier than usual.", "Without spin–orbit coupling, the gap in r²SCAN+rVV10 of a compound of Pb, Bi or Po can be far wider than the real one, as it is in PbTe and Bi₂Te₃.", "With spin–orbit coupling a gap in r²SCAN+rVV10 is usually too narrow, so it needn't be nearer the real one than the gap without."], "caution": "Some of these results are doubtful; see the notes after them.", "structure": {"cell": {"a": 7.622, "b": 7.354, "c": 8.114, "beta": 117.25}, "sites": [["Al", "4e", 0.0502, 0.1973, 0.4092], ["Po", "4e", 0.1928, 0.6492, 0.9258], ["Br", "4e", 0.328, 0.1337, 0.0868]], "relaxed_in": "r²SCAN+rVV10", "starting_structure": "a guess, made by putting other elements into another crystal's structure, with its cell estimated from like compounds, by learned potentials and a fit to DFT's volumes"}, "values": {"conductivity_W_per_m_K": 0.51, "conductivity_by_axis_W_per_m_K": {"a": null, "b": 0.76, "c": null}, "principal_conductivities_W_per_m_K": [null, null, 0.76], "isotopically_pure_conductivity_W_per_m_K": 0.51, "conductivity_in_100_nm_grains_W_per_m_K": 0.46, "frequency_below_which_heat_is_carried_in_100_nm_grains_cm-1": {"50%": 27, "90%": 259}, "percent_of_heat_by_the_lowest_three_branches_in_100_nm_grains": 63, "lattice_thermal_diffusivity_mm2_per_s": 0.42, "isochoric_heat_capacity_MJ_per_m3_K": 1.21, "heat_carriers": {"median_free_path_nm": 7.0, "median_speed_km_per_s": 1.3, "median_lifetime_ps": 4.9, "percent_of_heat_capacity_that_carries_half_the_heat": 1.7}, "frequency_below_which_heat_is_carried_cm-1": {"50%": 24, "90%": 252}, "percent_of_heat_by_frequency_cm-1": {"0 to 50": 77, "50 to 100": 9, "100 to 150": 3, "150 to 200": 0, "200 to 250": 1, "250 to 300": 8, "over 300": 2}, "percent_of_heat_by_branch": {"1": 20, "2": 25, "3": 23, "4": 4, "5": 2, "6": 1, "7 to 36": 26}, "modes_that_carry_the_most_heat": [{"branch": 3, "at": "q = (0, 0, 1/9)", "equivalent_wavevectors": 2, "frequency_cm-1": 14, "speed_km_per_s": 2.6, "lifetime_ps": 32, "percent_of_heat": 2.7}, {"branch": 3, "at": "q = (0, 1/9, 0)", "equivalent_wavevectors": 2, "frequency_cm-1": 15, "speed_km_per_s": 2.9, "lifetime_ps": 20, "percent_of_heat": 2.0}, {"branch": 2, "at": "q = (0, 1/9, 1/9)", "equivalent_wavevectors": 4, "frequency_cm-1": 12, "speed_km_per_s": 1.6, "lifetime_ps": 35, "percent_of_heat": 2.0}, {"branch": 3, "at": "q = (0, 1/9, 1/9)", "equivalent_wavevectors": 4, "frequency_cm-1": 19, "speed_km_per_s": 2.6, "lifetime_ps": 13, "percent_of_heat": 1.9}, {"branch": 3, "at": "q = (1/9, 1/9, 0)", "equivalent_wavevectors": 4, "frequency_cm-1": 16, "speed_km_per_s": 2.7, "lifetime_ps": 12, "percent_of_heat": 1.9}, {"branch": 2, "at": "q = (0, 1/9, 0)", "equivalent_wavevectors": 2, "frequency_cm-1": 8, "speed_km_per_s": 1.6, "lifetime_ps": 45, "percent_of_heat": 1.4}, {"branch": 3, "at": "q = (1/9, 1/9, −1/9)", "equivalent_wavevectors": 4, "frequency_cm-1": 20, "speed_km_per_s": 2.6, "lifetime_ps": 9.3, "percent_of_heat": 1.4}, {"branch": 2, "at": "q = (1/9, 1/9, −1/9)", "equivalent_wavevectors": 4, "frequency_cm-1": 12, "speed_km_per_s": 1.6, "lifetime_ps": 22, "percent_of_heat": 1.2}], "heat_capacity_weighted_anharmonic_linewidth_percent_of_frequency": 5.1, "that_linewidth_without_four_phonon_scattering_percent": 2.8, "cubic_forces_at_classical_thermal_displacements_percent_of_harmonic": 26, "four_phonon_percent_of_heat_carrying_phonons_scattering": 26, "tunnelling_percent_of_conductivity": 18}, "ground_state": {"method": "r²SCAN+rVV10", "program": "dft", "energy_above_hull_meV_per_atom": 0, "magnetic_order": "none"}, "notes_on_the_results": {"notes": ["The direction of the lowest principal value lies 8° from the normal to b and c.", "The lowest value by direction isn't settled, since much of it is tunnelling between modes, which this method overestimates across weakly bound layers or chains. So only the highest counts as a value.", "The conductivity would be 35% higher without four-phonon scattering, and 2% lower in the relaxation-time approximation.", "Our own correction for the longest sound waves, which phono3py's mesh samples poorly, gives 8% of the conductivity.", "The grains' walls are taken to scatter every phonon. The conductivity in grains includes 0.09 W/(m K) of tunnelling, which was calculated again with the walls' scattering added to the modes' widths.", "Tunnelling isn't calculated again for the mean values without four-phonon scattering and with one isotope of each element, but is held at 0.09 W/(m K).", "By the fitted force constants, the lowest optical mode at Γ is 32 cm⁻¹, with 57% of its kinetic energy on Po and 37% on Br; and the lowest mode of the waves that double the cell, at q = (1/2, 0, 0), is 11 cm⁻¹, moving the atoms mostly along b, with 67% of its kinetic energy on Po and 25% on Br. Under 40 cm⁻¹ the fit can be off by tens of cm⁻¹, and can hide a weak instability. A mode can be low because its atoms are heavy, so these shares needn't show which atom is held most loosely.", "At 600 K its phonons are strongly damped. Heat then also shifts their frequencies, which is left out, and can change the value by a third or more.", "A separate calculation of its harmonic spectrum, by frozen waves, found no imaginary mode at its own wavevectors."]}, "run_times": {"this_property": ["Drawing of randomly displaced supercells: 2 s on 4 vCPUs (AMD EPYC).", "r²SCAN+rVV10 single point, 114 runs: from 28 s (36 atoms, 4 k-points) to 2.8 min (60 atoms, 2 k-points) on 16 vCPUs (Intel Xeon), summing to 2.1 h.", "r²SCAN+rVV10 single point, 8 runs (2 k-points): from 2.1 min (36 atoms) to 4.5 min (48 atoms) on 4 vCPUs (Intel Xeon), summing to 27 min.", "r²SCAN DFPT permittivity and Born charges with their ground state (12 atoms, 36 k-points, 360-point k-mesh for the field's response in a reduced basis): 8.6 min on 16 vCPUs (Intel Xeon).", "phono3py and FourPhonon, phonon Boltzmann transport with three-phonon scattering and randomly sampled four-phonon processes, after a fit of force constants to given forces (12 atoms, 729 three-phonon q-points): 8.5 min on 16 vCPUs (AMD EPYC).", "Together these used 40 vCPU-hours."]}}